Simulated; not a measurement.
{"formula": "BaCoRuO6", "space_group": "P312", "property": "piezoelectric response", "method": {"name": "r²SCAN+U (U = 2.3 eV on Co), from the Berry phases and stresses of strained cells, the Born charges and the vibrations at Γ, at 0 K, with those charges from Berry phases, and with the electronic permittivity in HSE06, in its magnetic order", "program": "dft", "known_error": "In our tests of r²SCAN on three crystals like wurtzite, d₃₃ was 2 to 20% from the measured one, and a soft crystal's coefficients, or those whose electrons' and atoms' parts largely cancel, can be much further off; none of those tests was on a magnet."}, "notes": ["Perturbation theory here doesn't take r²SCAN with spin, so the electronic permittivity, on which k² and g rest in part, is HSE06's. In our tests HSE06's electronic permittivity was 5% below the measured one in MnO, and 7 to 25% below PBEsol+U's in four oxides.", "The coefficients are the independent ones of one domain, in Voigt's notation, with x along a and y in the plane of a and b. e is for a held strain, and d for a free crystal. Both change sign in the inverted crystal.", "The remaining notes are on the crystal's structure and ground state.", "r²SCAN+U can choose the wrong magnetic order, or give one to a crystal that really has none."], "caution": "Some of these results are doubtful; see the notes after them.", "structure": {"cell": {"a": 5.057, "c": 5.642}, "sites": [["Ba", "1a", 0, 0, 0], ["Co", "1d", "1/3", "2/3", 0.5], ["Ru", "1f", "2/3", "1/3", 0.5], ["O", "6l", 0.0024, 0.3978, 0.6873]], "relaxed_in": "r²SCAN+U (U = 2.3 eV on Co)", "starting_structure": "a calculated one from the Alexandria database"}, "values": {"largest_longitudinal_e_C_per_m2": 0.26, "largest_longitudinal_d_pC_per_N": 3.7, "largest_shear_d_pC_per_N": 8.7, "size_of_hydrostatic_d_pC_per_N": 0.0, "largest_longitudinal_g_mV_m_per_N": 26.7, "largest_thickness_coupling_k2_percent": 0.2, "largest_shear_thickness_coupling_k2_percent": 1.3, "largest_clamped_film_e31f_C_per_m2": 0.43, "largest_harvesting_figure_GPa": 1.3, "e_C_per_m2": {"e14": -0.09, "e22": -0.26}, "d_pC_per_N": {"d14": -6.7, "d22": -3.7}, "elastic_constants_GPa": {"C11": 214, "C12": 112, "C13": 55.7, "C33": 113, "C44": 33.9, "C15": -17.8}}, "ground_state": {"method": "r²SCAN+U", "program": "dft", "energy_above_hull_meV_per_atom": 45, "magnetic_order": "antiferromagnetic"}, "notes_on_the_results": {"notes": ["Those differ slightly, which adds to the error of any difference between the runs, and can by itself fail a check.", "The longitudinal e is largest in size along the lattice's [1 −1 0], at −0.26 C/m². Of that, +0.23 comes from the electrons with the atoms held, and −0.49 from the atoms' shifts, to which the vibration at 637 cm⁻¹ (91% O, by kinetic energy) gives −0.26.", "A plate's most nearly longitudinal thickness vibration has a coupling k² of up to 0.2%, with the plate's normal along the lattice's [1 −1 0]. Along it, the static permittivity with the cell held is 15.4, and the stiffness against stretching is 214 GPa. A shear thickness vibration's k² is up to 1.3%, with the normal along (x, y, z) = (−0.90, 0.00, 0.44). Its motion is along (x, y, z) = (0.00, 1.00, 0.00), with an e of 0.24 C/m² in size and a stiffness at zero field of 33.4 GPa. The static permittivity along that normal is 14.9.", "In a film that its substrate holds in the plane, the transverse coefficient e₃₁,f, which is the charge on its faces for a stretch in the plane, is up to 0.43 C/m² in size, with the film's normal along the lattice's [1 −1 0]. With that normal, e₃₁,f is +0.43 C/m² for a stretch along (x, y, z) = (0.48, 0.82, −0.31), against +0.03 for one across that. Of the +0.43, −0.52 comes from the electrons with the atoms held, and +0.95 from the atoms' shifts, to which the vibration at 637 cm⁻¹ (91% O, by kinetic energy) gives +0.56. The harvesting figure e₃₁,f²/ε is up to 1.3 GPa, with the normal along the lattice's [1 −1 0], where the film's relative permittivity is 15.4.", "In size, the largest longitudinal d is 3.7 pC/N, along the lattice's [1 −1 0]. The largest voltage coefficient g of a plate with electrodes on its faces, which is d over the free crystal's permittivity, both along its normal, is 26.7 mV m/N, along the lattice's [1 −1 0]. The largest shear coefficient of any cut is 8.7 pC/N in size, with the field along (x, y, z) = (−0.93, 0.00, 0.36), and the shear in a plane that contains the field. The crystal isn't polar, so an equal pressure on all sides gives no polarisation.", "For comparison, the crystal was relaxed again and calculated wholly in PBEsol, with a U of 3.32 eV on Co and 3.5 eV on Ru. Its volume there is 1.8% smaller. Its gap on the k-mesh is then 0.22 eV. That gives a largest longitudinal e of 0.31 C/m² and d of 4.6 pC/N. That relaxation, and any run in PBEsol with phonons or Berry phases, count in this record's times, but not in its values.", "The remaining notes are on the crystal's structure and ground state.", "The crystal has moments on Ru, which has no U, and in our tests on such compounds the gap in r²SCAN+U was typically a third of HSE06's.", "The ground state leaves out spin–orbit coupling, which is strong on Ru, and can change or remove the moments, and with them the order and any gap."]}, "run_times": {"this_property": ["r²SCAN+U finite-difference Γ-point phonons with their ground state (18 atoms, 256 k-points, spin-polarised): 8.5 min on 16 vCPUs (AMD EPYC).", "r²SCAN+U single point with Berry-phase polarisation, 15 runs (18 atoms, spin-polarised): from 16 s to 1.7 min (both of those: 256 k-points) on 16 vCPUs (AMD EPYC), summing to 14 min.", "HSE06 single point (18 atoms, 48 k-points, spin-polarised): 42 s on 16 vCPUs (AMD EPYC).", "HSE06 DFPT permittivity and Born charges with their ground state (18 atoms, 48 k-points, further k-points of its own for the field's response, spin-polarised): 5.8 min on 32 vCPUs (AMD EPYC).", "PBEsol+U single point, 13 runs (18 atoms, spin-polarised): from 10 s (32 k-points, light settings) to 32 s (256 k-points) on 4 vCPUs (AMD EPYC), summing to 3.7 min.", "PBEsol+U search for the lowest filling of the orbitals, 2 runs (18 atoms, 12 k-points, spin-polarised, light settings): 10 to 68 s each on 4 vCPUs (AMD EPYC).", "PBEsol+U relaxation (18 atoms, 108 k-points, spin-polarised, 6 steps): 14 s on 16 vCPUs (AMD EPYC).", "PBEsol+U single point with band energies, 3 runs (18 atoms, 256 k-points, spin-polarised): from 22 s (bands at 23 k-points) to 32 s (bands at 87 k-points) on 16 vCPUs (AMD EPYC), summing to 82 s.", "PBEsol+U DFPT Γ-point phonons, permittivity and Born charges with their ground state (18 atoms, 256 k-points, further k-points of its own for the field's response, spin-polarised): 5.1 min on 16 vCPUs (AMD EPYC).", "PBEsol+U single point with Berry-phase polarisation, 4 runs (18 atoms, 324 k-points, spin-polarised): 21 to 41 s each on 16 vCPUs, summing to 2.0 min.", "PBEsol+U single point with Berry-phase polarisation (18 atoms, 324 k-points, spin-polarised): 3.6 min on 16 vCPUs (AMD EPYC).", "Together these used 13 vCPU-hours."]}}